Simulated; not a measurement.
{"formula": "KAuS5", "space_group": "Ibam", "property": "point defect", "of": {"defect": "interstitial H"}, "method": {"name": "DD-RSH-CAM supercell at one k-point, with the atoms held where r²SCAN left them after a search in PBEsol, and corrected for its size", "program": "VASP 6.6.1, with our DFT code for the band gap and the permittivities, and pydefect 0.10.1 for the correction"}, "notes": ["Charges from +1 to −1 were calculated, in a supercell of 56 atoms whose images lie 10.4 Å apart. There, at one mean-value k-point, away from Γ, VASP relaxed twelve defect structures with PBEsol, and then, with r²SCAN, the best at each charge that the defect held. A relaxation stops, often at its first step in the second functional, once it is predicted to gain under 4 meV more in the first or 8 meV in the second, and that gain is counted. One that runs out of steps may have up to 50 meV left. The size correction (after Kumagai and Oba) uses a static permittivity of 5.6 to 8.1 by axis.", "Only its likeliest places were calculated, so a lower one may have been missed. Only the nearest neighbours are listed, so longer bonds may be left out.", "The remaining notes are on the crystal's structure and ground state.", "The gap in r²SCAN is typically 20 to 30% too narrow, by our tests."], "structure": {"cell": {"a": 8.463, "b": 10.869, "c": 15.601}, "sites": [["K", "4a", 0, 0, 0.25], ["K", "4d", 0.5, 0, 0], ["Au", "8g", 0, 0.3633, 0.25], ["S", "8j", 0.0669, 0.161, 0], ["S", "16k", 0.2006, 0.3608, 0.1493], ["S", "16k", 0.2086, 0.1795, 0.1072]], "relaxed_in": "r²SCAN", "starting_structure": "a measured one from the Crystallography Open Database"}, "values": {"host_band_gap_eV": 3.28, "stable_charges": [1, 0, -1], "transition_levels": [{"charges": "+1/0", "above_valence_band_eV": 1.41, "below_conduction_band_eV": 1.87}, {"charges": "0/-1", "above_valence_band_eV": 1.76, "below_conduction_band_eV": 1.52}]}, "ground_state": {"method": "r²SCAN", "program": "our DFT code", "energy_above_hull_meV_per_atom": 0, "magnetic_order": "none"}, "notes_on_the_results": {"notes": ["VASP then ran DD-RSH-CAM on four of the defect's structures and on the perfect cell, with the atoms held. Those are the states that were stable in r²SCAN or might become so, and the hybrid hasn't tested any other charge. The valence-band top is the perfect cell's highest level, moved by r²SCAN's step from its k-point to the true top, and the gap of 3.3 eV is DD-RSH-CAM's by our DFT code. These values leave out spin–orbit coupling, which narrows the ground state's gap by 0.06 eV. DD-RSH-CAM's share of exact exchange falls from 100% at short range to 20% at long range, which is the inverse of the crystal's electronic permittivity, and is half way between at 0.4 Å. Where a band edge is made of d levels whose shell isn't full, DD-RSH-CAM's gap can be far too wide: by 1 to 3 eV in the monoxides from MnO to NiO (Liu et al., 2020, J. Phys.: Condens. Matter 32, 015502). In our tests it is 0.7 eV too wide in TiO₂, whose shell is empty, and in LiCoO₂, whose cobalt has no moment, it is 6.5 eV where HSE06 gives 4.2.", "As the Fermi level rises through the gap, the defect's charge goes from +1 to 0, then −1. (+1/0) lies 1.41 eV above the valence-band top and 1.87 eV below the conduction-band bottom. (0/−1) lies 1.76 eV above the valence-band top and 1.52 eV below the conduction-band bottom.", "Counting from the valence-band top, the study from r²SCAN's energies, in HSE06's gap of 2.6 eV, has (+1/0) at 0.93 eV; (0/−1) at 1.36 eV. That puts (+1/0) 1.69 eV and (0/−1) 1.26 eV below HSE06's conduction-band bottom.", "At a charge of +1, it has 1 S at 1.46 Å. At a charge of 0, with one unpaired electron and 67% of the atoms' spin on one S and one Au, it has 1 S at 1.37 Å, and one S atom has moved 0.7 Å away from it. At a charge of −1, it has 1 S at 1.40 Å, and one S atom has moved 1.3 Å away from it.", "In r²SCAN the lowest state at a charge of −1 came from the proton's own structure, and lies 0.34 eV below the best from the other starting structures. From +1 to that state the H stays bonded to S, and one S–S bond lengthens from 2.18 to 3.54 Å."], "on_the_method": {"known_error": "This sort of defect wasn't checked systematically, but donors' levels deeper than 0.1 eV were 0.4 eV from measured ones on average, and anion vacancies' 0.2 eV."}}, "run_times": {"this_property": ["Our DFT code, r²SCAN DFPT permittivity and Born charges with their ground state (28 atoms, 24 k-points, further k-points of its own for the field's response): 73 s on 16 vCPUs (Intel Xeon).", "Our DFT code, RPA@r²SCAN dielectric matrix at one q-point with its ground state (28 atoms, 1 k-point, 2,993 empty bands, 100 eV screening cutoff): 3.8 min on 16 vCPUs (Intel Xeon).", "Our DFT code, DD-RSH-CAM single point (28 atoms, 16 k-points): 1.9 min on 32 vCPUs (Intel Xeon).", "Our DFT code, r²SCAN single point (28 atoms, 16 k-points): 8 s on 4 vCPUs (AMD EPYC).", "Our DFT code, HSE06 single point (28 atoms, 16 k-points): 84 s on 32 vCPUs (Intel Xeon).", "Our DFT code, r²SCAN single point with band energies (28 atoms, 36 k-points, bands at 4 k-points): 13 s on 16 vCPUs (Intel Xeon).", "Our DFT code, r²SCAN DFPT Γ-point phonons, permittivity and Born charges with their ground state (28 atoms, 24 k-points, further k-points of its own for the field's response): 2.3 min on 16 vCPUs (AMD EPYC).", "pydefect, finite-size charge corrections, 16 runs: 2 s each on 4 vCPUs, summing to 32 s.", "Its runs, timed or not, include those on the perfect crystal, and the semilocal search for the defect's structures."]}}